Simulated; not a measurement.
{"formula": "ZnCO3", "space_group": "R-3c", "property": "large polarons", "method": {"name": "r²SCAN, by Fröhlich's model and Feynman's solution of it, from the band masses, the Born charges and the vibrations at Γ", "program": "dft", "known_error": "In our tests on six simple semiconductors and halides, the electrons' coupling lay within 20% of the value that follows from measurements in five (listed by Devreese, arXiv:cond-mat/0004497) and was half of it in CuCl (whose measured phonon we took from memory), and holes, edges of d or f bands and compounds of Pb, Bi or Po weren't tested."}, "notes": ["Masses are in electron masses, at the polar phonons' energy from each band edge, and α is the Fröhlich coupling. The model leaves out short-range forces, which can trap a carrier whatever its α.", "Here k is in the reciprocal vectors of the cell that is given.", "The remaining notes are on the crystal's structure and ground state.", "The gap in r²SCAN is typically 20 to 30% too narrow, by our tests."], "caution": "Some of these results are doubtful; see the notes after them.", "values": {"electron_frohlich_coupling": 2.91, "electron_polaron_binding_meV": 171, "electron_polaron_mass_m_e": 1.3, "hole_frohlich_coupling": 5.16, "hole_polaron_binding_meV": 315, "hole_polaron_mass_m_e": null, "mean_longitudinal_polar_phonon_meV": 57}, "structure": {"cell": {"a": 4.651, "c": 14.962}, "sites": [["Zn", "6b", 0, 0, 0], ["C", "6a", 0, 0, 0.25], ["O", "18e", 0.2763, 0, 0.25]], "relaxed_in": "r²SCAN", "starting_structure": "a measured one from the Crystallography Open Database"}, "ground_state": {"method": "r²SCAN", "program": "dft", "energy_above_hull_meV_per_atom": 0, "magnetic_order": "none"}, "notes_on_the_results": {"notes": ["ε∞ is 3.24 and ε₀ is 9.67, and 1/ε∞ − 1/ε₀, as a mean over directions, is 0.207. The longitudinal polar modes that screen most lie between 29 and 193 meV. One mean stands for them only roughly.", "Electrons, at a point near k = (0, 0, 1): the conductivity mass is 0.70, and α uses ⟨√m⟩² = 0.71. Summed over the polar modes, α is 2.91, and with a mean phonon of 56 meV the length √(ħ/2mω) is 9.7 Å. The polaron is bound by 171 meV, and its mass is 1.3.", "Holes, at the zone-boundary point k = (0, 0.5, 1): the conductivity mass is 1.7, and α uses ⟨√m⟩² = 2.2. Summed over the polar modes, α is 5.16, and with a mean phonon of 56 meV the length √(ħ/2mω) is 5.5 Å. The polaron is bound by 315 meV, and its mass is 19. With the band's anisotropy, the coupling is taken to add to the polaron's mass as α = 6.64 would in a round band. By direction and band, the masses run from about 0.75 to 5.4 or more, so one mass stands for them only roughly. The polaron's mass counts as no value, since at so strong a coupling it rises steeply with any error in α, and the carrier may trap itself."]}, "run_times": {"this_property": ["r²SCAN DFPT Γ-point phonons, permittivity and Born charges with their ground state (10 atoms, 100 k-points): 66 s on 16 vCPUs (AMD EPYC).", "r²SCAN single point with band energies, 3 runs (10 atoms, 100 k-points): from 2 s (bands at 1 k-point) to 4 s (bands at 98 k-points) on 4 vCPUs (AMD EPYC), summing to 10 s.", "Together these used 18 vCPU-minutes."]}}